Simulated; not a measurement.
{"formula": "La2Pd2Sn", "space_group": "P4/mbm", "property": "optical response and colour of a metal", "method": {"name": "r²SCAN", "program": "dft", "known_error": "In our tests on 21 metals, its reflectance near 633 nm missed the measured one by 4 percentage points in the median, but by 19 to 28 in copper, TiN and AuAl₂, and in an earlier test by 38 in VN."}, "notes": ["The spectrum is that of independent particles, without local fields or spin–orbit coupling. The free electrons' damping isn't calculated, but taken as 0.1 eV. The transitions between bands are smeared by 0.1 eV, and their lifetimes, which would smooth peaks and dips, are left out.", "A reflectance is a flat surface's at normal incidence, and the colour is that of its mirror reflection in daylight. They and ε are means over polarisations. The film is free-standing and has that mean ε, and the sunlight is AM1.5G. The sphere is far smaller than the wavelength, and a value for a range is a mean over photon energy. The dip is the lowest clear local minimum from 390 to 750 nm, and its place is only rough.", "r²SCAN misplaces the f levels of La, so the transitions from or to them are unreliable.", "The lowest plasmon is taken as the first energy at which ε₁ rises through zero with an ε₂ under 2, or under 5 if that zero is sharp. The strongest peak of energy loss can lie far higher. Over 8 eV ε₁ often grazes zero, so the plasmon can be many eV wide, and another zero could have counted. Its energy hasn't been tested against measurement."], "values": {"unscreened_plasma_energy_of_free_electrons_eV": 3.55, "least_unscreened_plasma_energy_over_polarisations_eV": 3.19, "polarisation_of_plasmon_and_onset": "along c", "lowest_plasmon_eV": 12.12, "interband_onset_eV": null, "reflectance_percent": {"450 nm": 44, "550 nm": 41, "633 nm": 48, "650 nm": 49}, "permittivity_at_633_nm": {"ε1": -0.95, "ε2": 13}, "dip_in_reflectance": {"wavelength_nm": 540, "reflectance_percent": 41}, "interband_ε2": {"0.5 eV": 81, "0.75 eV": 32, "1 eV": 30, "1.25 eV": 25, "1.5 eV": 20, "2 eV": 12, "3 eV": 14, "5 eV": 8.0}, "plasmonic_quality_−ε1/ε2_at_633_nm": 0.07, "colour_CIELAB": {"L*": 71, "a*": 5, "b*": -1, "C*": 5}, "sunlight_absorbed_by_an_opaque_piece_percent": 46, "daylight_through_a_10_nm_film_percent": 36, "width_of_hyperbolic_range_eV": 0.0, "absorption_of_a_small_sphere_in_water_um2_per_um3": {"400 to 700 nm": 17, "700 to 1350 nm": 6.7}, "mean_interband_ε2_from_800_to_2500_nm": 33}, "structure": {"cell": {"a": 7.899, "c": 3.972}, "sites": [["La", "4g", 0.1796, 0.6796, 0], ["Pd", "4h", 0.374, 0.874, 0.5], ["Sn", "2b", 0, 0, 0.5]], "relaxed_in": "r²SCAN", "starting_structure": "a calculated one from the Open Quantum Materials Database"}, "ground_state": {"method": "r²SCAN", "program": "dft", "energy_above_hull_meV_per_atom": 0, "magnetic_order": "none"}, "notes_on_the_results": {"notes": ["The free electrons' plasma energy is 3.55 eV (3.2 across c and 4.2 along c). The plasmon is given for light polarised along c, where the crystal conducts best. That polarisation's ε₁ first rises through zero at 1.46 eV, but with an ε₂ of 15 that is too damped to count as a plasmon. The lowest zero that is sharp, or has little loss, is the plasmon at 12.12 eV.", "Up to 8 eV, the mean ε₂ of the transitions between bands has a local peak of 14 at 3.5 eV. For light polarised along c, the ε₂ of the transitions between bands is already over 1 at 0.3 eV, the lowest energy that is looked at, so no onset is given. A clear window, in which it stays under 1 just above the plasmon, is looked for only where the plasmon lies under 5 eV.", "At 633 nm, by axis, ε is −2.3 + 14i across c and 1.9 + 10i along c. Depending on the polarisation, it reflects 52% across c and 39% along c, a contrast of 13 points.", "The absorption of a small sphere of it in water has no strong, clear peak between 0.5 and 5 eV, but rises to 65 μm² per μm³ by 5 eV. The sphere's plasmon needs ε₁ near −3.5 and a small ε₂.", "From 3.40 eV to 3.78 eV, ε₁ is negative for one polarisation and positive for another, and that is the widest of several such stretches. But to count as hyperbolic it has to be larger in size than ε₂ in both, and no such range is 0.05 eV wide. Within that stretch it comes nearest at 3.52 eV, where ε is 1.2 + 13i across c and −1.6 + 16i along c."]}, "run_times": {"this_property": ["r²SCAN single point with independent-particle optics (10 atoms, 224 k-points, 112-point k-mesh for the optics, 211 bands, k·p interpolation between the k-points): 2.1 min on 4 vCPUs (AMD EPYC)."]}}